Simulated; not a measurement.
{"formula": "SrCu3Ru4O12", "space_group": "Im-3", "property": "magnetic ordering temperature, exchange couplings and magnons", "method": {"name": "r²SCAN linear response, with a classical Monte Carlo", "program": "The DFT code and UppASD 6.0.2"}, "notes": ["These values belong to the calculated collinear order, which may well not be the real one, and another order would have others.", "The spins are turned slightly, with all the electrons free to relax, and the energy is mapped on E = −Σ J e·e over pairs of unit vectors, so a positive J favours parallel spins.", "The Curie–Weiss temperature is much rougher than an ordering temperature, and can have the wrong sign where couplings compete.", "A coupling's neighbours are the number of such pairs that an atom of its first site has, on average.", "The remaining notes are on the crystal's structure and ground state.", "Without a U, r²SCAN can turn an insulating oxide or halide with moments into a metal.", "r²SCAN can give a metal moments that are too large, or that the real one lacks, and can choose the wrong order."], "caution": "Some of these results are doubtful; see the notes after them.", "values": {"curie_temperature_K": 317, "mean_field_temperature_K": 489, "curie_weiss_temperature_K": 168, "model_keeps_the_order": true, "magnon_bandwidth_meV": 398, "spin_wave_stiffness_meV_Å2": 382, "exchange_stiffness_pJ_per_m": 3.7, "mean_spins_with_what_they_induce_μB": {"Cu": 0.54, "Ru": 1.65}, "chief_couplings": [{"pair": "Cu–Ru", "distance_Å": 3.22, "neighbours": 8, "spins": "opposed", "J_meV": -10.6}, {"pair": "Cu–Ru", "distance_Å": 6.17, "neighbours": 8, "spins": "opposed", "J_meV": 0.43}, {"pair": "Cu–Ru", "distance_Å": 6.17, "neighbours": 8, "spins": "opposed", "J_meV": 0.3}, {"pair": "Cu–Ru", "distance_Å": 6.17, "neighbours": 8, "spins": "opposed", "J_meV": -0.28}, {"pair": "Cu–Cu", "distance_Å": 3.72, "neighbours": 4, "spins": "parallel", "J_meV": -0.7}, {"pair": "Cu–Cu", "distance_Å": 6.45, "neighbours": 8, "spins": "parallel", "J_meV": 1.4}, {"pair": "Cu–Cu", "distance_Å": 7.44, "neighbours": 2, "spins": "parallel", "J_meV": 3.6}, {"pair": "Cu–Cu", "distance_Å": 7.44, "neighbours": 4, "spins": "parallel", "J_meV": 0.0}, {"pair": "Ru–Ru", "distance_Å": 3.72, "neighbours": 6, "spins": "parallel", "J_meV": 24.8}, {"pair": "Ru–Ru", "distance_Å": 5.26, "neighbours": 6, "spins": "parallel", "J_meV": -4.5}, {"pair": "Ru–Ru", "distance_Å": 5.26, "neighbours": 6, "spins": "parallel", "J_meV": -2.9}, {"pair": "Ru–Ru", "distance_Å": 6.45, "neighbours": 6, "spins": "parallel", "J_meV": -2.6}, {"pair": "Ru–Ru", "distance_Å": 6.45, "neighbours": 2, "spins": "parallel", "J_meV": -0.4}]}, "structure": {"cell": {"a": 7.443}, "sites": [["Sr", "2a", 0, 0, 0], ["Cu", "6b", 0, 0.5, 0.5], ["Ru", "8c", 0.25, 0.25, 0.25], ["O", "24g", 0, 0.1751, 0.3112]], "relaxed_in": "r²SCAN", "starting_structure": "a calculated one from the Materials Project"}, "ground_state": {"method": "r²SCAN", "program": "dft", "energy_above_hull_meV_per_atom": 0, "magnetic_order": "ferrimagnetic"}, "notes_on_the_results": {"notes": ["An oxide or a halide without a gap is often a false metal, whose couplings can be far from the real crystal's.", "In this calculation it is a metal. The moment on O (0.12 μB) counts as induced, and not as a spin. Induced moments are by Hirshfeld's partitioning.", "All of one atom's couplings add up to: Cu +91.9, Ru +145 meV. In such a sum each counts as positive where it favours this order. The model fades them out between 12 and 24 Å, and each sum is of the faded ones, though the chief couplings are given whole. In the model, parallel spins lie 68 meV per spin above this order, with the structure held.", "In the model this order is stable against every small turn, so no spiral, canting or other order lies lower.", "Pairs with the small moments of Cu carry 42% of the couplings. Such moments change their size as they turn, which the model leaves out, so the temperatures are rough. Couplings that oppose this order cancel 30% of those that favour it. The Monte Carlo's figure is sensitive to errors in that share. In a ferrimagnet the Curie–Weiss temperature describes only the susceptibility far above the transition, and says little about the transition itself.", "The magnons are from linear spin-wave theory without anisotropy. The higher magnons would be broadened by the electrons' spin flips.", "The response is on a k-mesh of 512 points, with a smearing of 0.1 eV.", "A metal's distant couplings converge slowly. In our test on 142 metals of up to 16 atoms, by the force theorem, a k-mesh 1.5 times as fine, with the couplings faded out by 36 Å, changed the mean-field temperature by a median 1%. It changed those stiffnesses and magnon speeds that we would give as values by a median 3%, and one in ten by over 14%, and it reversed the order's stability against small turns in 9 of the metals.", "The remaining notes are on the crystal's structure and ground state.", "The ground state leaves out spin–orbit coupling, which is strong on Ru, and can change or remove the moments, and with them the order and any gap."]}, "run_times": {"this_property": ["r²SCAN single point (20 atoms, 5×5×5 k-mesh, spin-polarised, light settings): 23 s on 4 vCPUs (AMD EPYC).", "r²SCAN single point with exchange couplings (20 atoms, 8×8×8 k-mesh, spin-polarised): 13 min on 8 vCPUs (Intel Xeon).", "UppASD, classical Heisenberg Monte Carlo temperature scan with the model's ground state and spin waves (7 spins and 6,825 couplings per cell, supercells of some thousands of spins): 5.5 min on 4 vCPUs (AMD EPYC).", "Together these used 2.1 vCPU-hours."]}}